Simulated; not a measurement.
{"formula": "Cs3NaTe2", "space_group": "Ibam", "property": "electric field gradients and quadrupole couplings", "method": {"name": "r²SCAN+rVV10", "program": "dft", "known_error": "In our tests on 74 crystals, 83 quadrupole couplings of various elements lay typically 10% from the measured ones, and within 25% four times in five, though small ones can be far off."}, "notes": ["The gradients are for atoms at rest. Vzz is the tensor's principal value of largest size. A coupling is the size of eQVzz/h, for the isotope's tabulated quadrupole moment Q (Stone, IAEA, INDC(NDS)-0833, 2021). A site's number counts its element's sites in the structure's order.", "Spin–orbit coupling is left out, which can move the gradients at and beside Te. In our tests it moved some heavy elements' by next to nothing, and Bi's in Bi₂Se₃ by over half.", "The remaining notes are on the crystal's structure and ground state.", "The gap in r²SCAN+rVV10 is typically 20 to 30% too narrow, by our tests.", "With spin–orbit coupling a gap in r²SCAN+rVV10 is usually too narrow, so it needn't be nearer the real one than the gap without."], "values": {"sites": {"Cs1": {"Vzz_1e21_V_per_m2": -10.9, "asymmetry": 0.43, "isotope": "133Cs", "quadrupole_coupling_size_MHz": 0.902, "highest_NQR_line_MHz": 0.19}, "Cs2": {"Vzz_1e21_V_per_m2": 7.84, "asymmetry": 0.26, "isotope": "133Cs", "quadrupole_coupling_size_MHz": 0.65, "highest_NQR_line_MHz": 0.138}, "Na": {"Vzz_1e21_V_per_m2": -0.163, "asymmetry": 0.02, "Vzz_axis": "along c", "isotope": "23Na", "quadrupole_coupling_size_MHz": 0.409, "highest_NQR_line_MHz": 0.204}, "Te": {"Vzz_1e21_V_per_m2": 6.26, "asymmetry": 0.63}}}, "structure": {"cell": {"a": 8.661, "b": 16.948, "c": 7.715}, "sites": [["Cs", "4a", 0, 0, 0.25], ["Cs", "8j", 0.216, 0.3271, 0], ["Na", "4b", 0.5, 0, 0.25], ["Te", "8j", 0.2038, 0.6081, 0]], "relaxed_in": "r²SCAN+rVV10", "starting_structure": "a calculated one from the Alexandria database"}, "ground_state": {"method": "r²SCAN+rVV10", "program": "dft", "energy_above_hull_meV_per_atom": 47, "magnetic_order": "none"}, "run_times": {"this_property": ["r²SCAN+rVV10 single point with electric field gradients (12 atoms, 75 k-points): 32 s on 4 vCPUs (Intel Xeon)."]}}